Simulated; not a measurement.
{"formula": "Ge", "space_group": "Fd-3m", "property": "a first look at the phonon spectrum and its stability", "method": {"name": "harmonic phonons in a learned potential, starting from the crystal as relaxed in r²SCAN", "program": "the learned potential PET-OMat", "settings": {"potential": "PET-OMat"}, "run_in": "PET-OMat", "by_quantity": ["standard entropy: PET-OMat, harmonic, on a structure that the potential relaxed and DFT didn't, at 298 K", "heat capacity: PET-OMat, harmonic, at constant volume, on a structure that the potential relaxed and DFT didn't, at 298 K", "highest phonon at Γ without LO–TO splitting: PET-OMat, harmonic, on a structure that the potential relaxed and DFT didn't"], "in_general": "The potential, and not DFT, relaxes the crystal. Force constants come from moving each atom in a supercell. A potential has no electric fields or spins, so the LO–TO splitting is missing. In PET-MAD, 14 of 217 non-magnetic crystals known at room temperature have imaginary modes, and nine in ten of the stable ones' entropies lie within 8% of measured ones (CRC Handbook; Robie and Hemingway, 1995). The potential gives the forces, and no DFT is run. Our own scripts relax the crystal, and find the force constants and frequencies at the calculated wavevectors. phonopy interpolates, and the scripts sum over its modes."}, "notes": ["Dispersion: every mode's frequency in cm⁻¹ along three lines from Γ, in the reciprocal axes of the conventional cell, up to the wave that doubles the primitive cell. A point with * is interpolated."], "structure": {"origin_choice": 2, "cell": {"a": 5.673}, "sites": [["Ge", "8a", 0.125, 0.125, 0.125]], "relaxed_in": "r²SCAN", "starting_structure": "a measured one from the Crystallography Open Database"}, "values": {"has_no_imaginary_phonon_by_a_learned_potential": true, "lowest_optical_phonon_at_Γ_(negative_if_imaginary)_by_a_learned_potential_in_cm⁻¹": 277, "highest_phonon_at_Γ_without_the_LO_shift_by_a_learned_potential_in_cm⁻¹": 277, "lowest_phonon_among_the_waves_that_double_the_cell_(negative_if_imaginary)_by_a_learned_potential_in_cm⁻¹": 56, "most_imaginary_phonon_(negative_or_0_if_there_is_none)_by_a_learned_potential_in_cm⁻¹": 0, "top_of_the_phonon_spectrum_by_a_learned_potential_in_cm⁻¹": 277, "mean_phonon_frequency_by_a_learned_potential_in_cm⁻¹": 177, "ratio_of_the_lowest_phonon_gap's_upper_edge_to_its_lower_(1_if_there_is_no_gap)_by_a_learned_potential": 1, "zero-point_energy_by_a_learned_potential_in_meV_per_atom": 32.9, "vibrational_entropy_at_298_K_by_a_learned_potential_in_J/(K·mol_of_atoms)": 33.2, "harmonic_heat_capacity_at_298_K_by_a_learned_potential_in_J/(K·mol_of_atoms)": 23.2}, "notes_on_the_results": {"notes": ["Harmonic phonons in the learned potential PET-OMat, which learned PBE, from moving each atom in a supercell at least 16 Å across. The potential itself relaxed the crystal, to 23.97 Å³ per atom, and every value here is for that structure, which DFT didn't relax.", "Stability: no mode is imaginary at the wavevectors that were calculated, and the interpolation finds none between them, though it can miss a weak instability to a uniform strain.", "At Γ the optical modes are at 277 (×3) cm⁻¹. No mode elsewhere is higher.", "On the zone's boundary, where a wave doubles the cell, the lowest mode at each point is 56 cm⁻¹ at L and 73 cm⁻¹ at X. The softest moves the atoms mostly across the wavevector.", "The spectrum has no gap wider than 6 cm⁻¹.", "The mean frequency is 177 cm⁻¹. At 298 K the root-mean-square displacement along one axis is 0.094 Å.", "The zero-point energy is 32.9 meV per atom, and the vibrational free energy, with it, is −20 meV per atom at 298 K, −153 at 600 K and −388 at 1000 K. At 298 K the entropy is 33.2 and the heat capacity at constant volume 23.2 J/(K·mol of atoms), which is 93% of 3R. These leave out anharmonicity, thermal expansion and any part of the electrons or spins.", "Along (ζ, 0, 0), ζ = 0: 0 (×3), 277 (×3); ζ = 1/4*: 39 (×2), 64, 270 (×2), 276; ζ = 1/2: 68 (×2), 124, 255 (×2), 268; ζ = 3/4*: 75 (×2), 179, 247 (×2), 252; ζ = 1: 73 (×2), 223 (×2), 246 (×2).", "Along (ζ, ζ, 0), ζ = 0: as above; ζ = 1/4*: 43, 60, 90, 266, 268, 270; ζ = 1/2: 71, 99, 150, 225, 256, 263; ζ = 3/4*: 79, 100, 194, 200, 248, 257; ζ = 1: 73 (×2), 223 (×2), 246 (×2).", "Along (ζ, ζ, ζ), ζ = 0: as above; ζ = 1/8*: 29 (×2), 61, 274, 274 (×2); ζ = 1/4: 50 (×2), 121, 262, 267 (×2); ζ = 3/8*: 56 (×2), 174, 242, 263 (×2); ζ = 1/2: 56 (×2), 210, 218, 263 (×2)."]}, "run_times": {"this_calculation": ["The learned potential PET-OMat, relaxation, and finite-displacement phonons in a supercell (128 atoms, 12 displacements): 8 s on 4 vCPUs (AMD EPYC).", "phonopy, phonon spectrum and thermal properties from given force constants (2 atoms): 2 s on 4 vCPUs (Intel Xeon).", "phonopy, phonon dispersion from given force constants (2 atoms): 2 s on 4 vCPUs (Intel Xeon).", "Together these used 48 vCPU-seconds."]}}